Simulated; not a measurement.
{"formula": "CsLiSeO3·2H2O", "space_group": "Cm", "property": "electric field gradients and quadrupole couplings", "method": {"name": "r²SCAN", "program": "dft", "known_error": "In our tests on 74 crystals, 83 quadrupole couplings of various elements lay typically 10% from the measured ones, and within 25% four times in five, though small ones can be far off."}, "notes": ["The gradients are for atoms at rest. Vzz is the tensor's principal value of largest size. A coupling is the size of eQVzz/h, for the isotope's tabulated quadrupole moment Q (Stone, IAEA, INDC(NDS)-0833, 2021). A site's number counts its element's sites in the structure's order.", "Our tests had no ²H. Where water or a CH₃, NH₃ or NH₄ group turns, a measured coupling is an average, and can be far smaller.", "The remaining notes are on the crystal's structure and ground state.", "The gap in r²SCAN is typically 20 to 30% too narrow, by our tests."], "caution": "Some of these results are doubtful; see the notes after them.", "values": {"sites": {"Cs": {"Vzz_1e21_V_per_m2": 10.1, "asymmetry": 0.28, "isotope": "133Cs", "quadrupole_coupling_size_MHz": 0.835, "highest_NQR_line_MHz": 0.178}, "Li": {"Vzz_1e21_V_per_m2": 0.072, "asymmetry": 0.28, "Vzz_axis": "towards a neighbouring O", "isotope": "7Li", "quadrupole_coupling_size_MHz": 0.07, "highest_NQR_line_MHz": 0.036}, "H1": {"Vzz_1e21_V_per_m2": 3.11, "asymmetry": 0.14, "isotope": "2H", "quadrupole_coupling_size_MHz": 0.215, "highest_NQR_line_MHz": 0.169}, "H2": {"Vzz_1e21_V_per_m2": 3.12, "asymmetry": 0.11, "isotope": "2H", "quadrupole_coupling_size_MHz": 0.216, "highest_NQR_line_MHz": 0.168}, "H3": {"Vzz_1e21_V_per_m2": 3.19, "asymmetry": 0.13, "isotope": "2H", "quadrupole_coupling_size_MHz": 0.22, "highest_NQR_line_MHz": 0.172}, "Se": {"Vzz_1e21_V_per_m2": -34.1, "asymmetry": 0.02}, "O1": {"Vzz_1e21_V_per_m2": -12.4, "asymmetry": 0.83, "isotope": "17O", "quadrupole_coupling_size_MHz": 7.7, "highest_NQR_line_MHz": 2.09}, "O2": {"Vzz_1e21_V_per_m2": -12.3, "asymmetry": 0.88, "isotope": "17O", "quadrupole_coupling_size_MHz": 7.61, "highest_NQR_line_MHz": 2.05}, "O3": {"Vzz_1e21_V_per_m2": 13.4, "asymmetry": 0.16, "isotope": "17O", "quadrupole_coupling_size_MHz": 8.28, "highest_NQR_line_MHz": 2.47}, "O4": {"Vzz_1e21_V_per_m2": 13.8, "asymmetry": 0.04, "isotope": "17O", "quadrupole_coupling_size_MHz": 8.56, "highest_NQR_line_MHz": 2.57}}}, "structure": {"cell": {"a": 12.145, "b": 5.839, "c": 4.677, "beta": 105.83}, "sites": [["Cs", "2a", 0, 0, 0], ["Li", "2a", 0.3129, 0, 0.3549], ["H", "2a", 0.5222, 0, 0.4288], ["H", "2a", 0.5226, 0, 0.7709], ["H", "4b", 0.2277, 0.1296, 0.7684], ["Se", "2a", 0.7316, 0, 0.2779], ["O", "2a", 0.2118, 0, 0.6275], ["O", "2a", 0.4729, 0, 0.5653], ["O", "2a", 0.5867, 0, 0.1444], ["O", "4b", 0.2726, 0.2722, 0.1065]], "relaxed_in": "r²SCAN", "starting_structure": "a calculated one from the Open Quantum Materials Database"}, "ground_state": {"method": "r²SCAN", "program": "dft", "energy_above_hull_meV_per_atom": 0, "magnetic_order": "none"}, "notes_on_the_results": {"notes": ["Where the asymmetry is near 1, Vzz's sign and axis say little."]}, "run_times": {"this_property": ["r²SCAN single point with electric field gradients (12 atoms, 240 k-points): 32 s on 4 vCPUs (Intel Xeon)."]}}